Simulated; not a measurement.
{"formula": "BaSiO3", "space_group": "C2/c", "property": "phonon spectrum", "method": {"name": "harmonic phonons by finite displacements in r²SCAN", "program": "The DFT code for the forces and phonopy 4.13 for the interpolation, with our own scripts for the force constants and sums", "known_error": "In our tests of r²SCAN on insulators without moments, the highest optical frequency at Γ, without any longitudinal shift, was typically 1.3% from the measured one (91 crystals) and the entropy at 298 K 1.2% (62), with nine in ten within about 6 and 4%, but one soft polar mode was 30% too low."}, "notes": ["The force constants are from frozen waves at 6 distinct wavevectors, on a superlattice that is at least 14 Å across.", "The LO–TO splitting is from Born charges and ε∞ found by perturbation theory with r²SCAN.", "The sums over the modes are given whether or not the crystal survives to each temperature, and leave out anharmonicity and thermal expansion.", "An instability between the calculated wavevectors could be missed, as could a weak one to a uniform strain.", "The Debye temperature is that of a Debye spectrum with the same mean frequency, and can lie far from the usual one, which rests on the sound waves.", "The dispersion's lines are in the reciprocal axes of the conventional cell, and run from Γ up to the wave that doubles the primitive cell. A point with * is interpolated, which is least sure for the lowest branches, and can make a real mode imaginary. At ζ = 0 the longitudinal modes have their shift for that direction.", "Wavevectors q are in the reciprocal axes of the conventional cell.", "The remaining notes are on the crystal's structure and ground state.", "The gap in r²SCAN is typically 20 to 30% too narrow, by our tests."], "structure": {"cell": {"a": 12.977, "b": 7.513, "c": 11.343, "beta": 111.82}, "sites": [["Ba", "4c", 0.25, 0.25, 0], ["Ba", "8f", 0.0879, 0.2376, 0.4991], ["Si", "4e", 0, 0.8208, 0.25], ["Si", "8f", 0.1188, 0.463, 0.2466], ["O", "4e", 0, 0.3796, 0.25], ["O", "8f", 0.0448, 0.0763, 0.8826], ["O", "8f", 0.101, 0.316, 0.748], ["O", "8f", 0.125, 0.4121, 0.1128], ["O", "8f", 0.2145, 0.4122, 0.379]], "relaxed_in": "r²SCAN", "starting_structure": "a calculated one from the Alexandria database"}, "values": {"has_imaginary_modes": false, "highest_frequency_cm-1": 1119, "optical_frequencies_at_gamma_cm-1": [65, 69, 94, 95, 97, 98, 105, 105, 106, 106, 108, 108, 110, 111, 134, 134, 139, 142, 143, 143, 147, 155, 155, 166, 167, 172, 172, 176, 183, 186, 190, 196, 205, 269, 273, 282, 283, 284, 284, 312, 313, 320, 321, 329, 332, 336, 337, 348, 351, 425, 427, 428, 429, 458, 459, 461, 465, 475, 476, 520, 537, 544, 545, 558, 558, 684, 687, 687, 692, 882, 882, 901, 904, 904, 908, 951, 952, 954, 954, 961, 961, 1024, 1032, 1032, 1032, 1032, 1119], "frequencies_at_zone_boundary_cm-1": {"q = (0, 0, 1/2)": [45, 45, 48, 48, 88, 88, 93, 93, 96, 96, 106, 106, 106, 106, 109, 109, 110, 110, 134, 134, 140, 140, 144, 144, 154, 154, 166, 166, 171, 171, 182, 182, 195, 195, 238, 238, 264, 264, 284, 284, 286, 286, 313, 313, 318, 318, 334, 334, 341, 341, 346, 346, 426, 426, 428, 428, 457, 457, 459, 459, 480, 480, 537, 537, 545, 545, 558, 558, 684, 684, 692, 692, 882, 882, 901, 901, 908, 908, 951, 951, 954, 954, 961, 961, 1031, 1031, 1032, 1032, 1118, 1118], "q = (1/2, 1/2, 1/2)": [57, 62, 66, 74, 74, 77, 81, 85, 85, 90, 93, 94, 107, 109, 113, 117, 119, 130, 132, 134, 138, 148, 149, 153, 155, 159, 166, 167, 176, 177, 181, 184, 184, 191, 195, 208, 261, 262, 268, 274, 275, 282, 310, 322, 324, 330, 332, 341, 349, 356, 357, 359, 431, 434, 445, 445, 452, 452, 459, 462, 463, 475, 528, 537, 540, 541, 561, 561, 686, 691, 698, 700, 882, 882, 901, 901, 906, 911, 953, 954, 962, 966, 973, 974, 1034, 1035, 1041, 1043, 1059, 1059], "q = (1/2, 1/2, 0)": [58, 63, 64, 71, 75, 79, 81, 84, 88, 92, 95, 99, 102, 106, 115, 116, 123, 128, 132, 132, 144, 145, 148, 151, 155, 162, 163, 166, 170, 174, 185, 187, 188, 194, 194, 198, 260, 261, 270, 271, 277, 282, 312, 321, 327, 331, 334, 335, 350, 354, 357, 363, 431, 435, 445, 446, 451, 453, 459, 462, 468, 468, 525, 538, 540, 541, 560, 562, 684, 693, 695, 704, 882, 882, 896, 900, 912, 913, 953, 954, 962, 966, 971, 984, 1031, 1032, 1035, 1035, 1060, 1066], "q = (1, 0, 0)": [60, 60, 64, 66, 69, 81, 83, 84, 89, 92, 96, 96, 101, 106, 113, 118, 129, 130, 131, 132, 138, 146, 148, 155, 159, 159, 164, 166, 174, 175, 183, 184, 187, 190, 193, 210, 258, 262, 269, 273, 277, 277, 315, 318, 325, 326, 333, 344, 348, 352, 361, 364, 433, 435, 444, 445, 450, 452, 458, 463, 465, 472, 531, 535, 538, 541, 560, 561, 685, 690, 697, 703, 882, 882, 896, 904, 908, 913, 955, 956, 962, 962, 972, 974, 1033, 1035, 1040, 1042, 1057, 1061], "q = (1, 0, 1/2)": [61, 61, 69, 69, 79, 79, 83, 83, 87, 87, 95, 95, 108, 108, 112, 112, 120, 120, 132, 132, 146, 146, 154, 154, 162, 162, 165, 165, 170, 170, 186, 186, 190, 190, 195, 195, 259, 259, 273, 273, 278, 278, 317, 317, 329, 329, 338, 338, 353, 353, 355, 355, 434, 434, 445, 445, 452, 452, 460, 460, 469, 469, 533, 533, 540, 540, 561, 561, 690, 690, 699, 699, 882, 882, 899, 899, 913, 913, 956, 956, 965, 965, 973, 973, 1032, 1032, 1035, 1035, 1062, 1062]}, "dispersion_cm-1": {"(ζ, 0, 0)": {"ζ = 0": [0, 0, 0, 65, 69, 94, 96, 97, 98, 105, 105, 106, 106, 108, 108, 111, 112, 134, 135, 139, 143, 143, 147, 155, 155, 166, 167, 170, 172, 176, 177, 183, 187, 190, 205, 218, 271, 273, 282, 283, 284, 284, 312, 313, 321, 326, 329, 332, 336, 337, 348, 351, 427, 428, 429, 452, 458, 459, 461, 465, 475, 476, 523, 537, 544, 545, 558, 558, 684, 687, 692, 708, 882, 882, 904, 904, 908, 919, 952, 954, 954, 961, 961, 978, 1032, 1032, 1032, 1032, 1050, 1119], "ζ = 1/2*": [38, 38, 68, 71, 71, 84, 88, 89, 94, 96, 96, 98, 99, 109, 112, 113, 118, 130, 131, 132, 138, 148, 149, 152, 155, 165, 166, 168, 174, 175, 181, 184, 187, 196, 202, 206, 264, 270, 275, 278, 279, 280, 313, 315, 325, 327, 330, 339, 345, 348, 352, 354, 430, 431, 439, 451, 453, 455, 459, 466, 468, 475, 526, 536, 541, 543, 558, 560, 684, 688, 694, 706, 882, 882, 899, 906, 907, 916, 955, 955, 957, 960, 966, 978, 1033, 1033, 1035, 1036, 1047, 1098], "ζ = 1": [60, 60, 64, 66, 69, 81, 83, 84, 89, 92, 96, 96, 101, 106, 113, 118, 129, 130, 131, 132, 138, 146, 148, 155, 159, 159, 164, 166, 174, 175, 183, 184, 187, 190, 193, 210, 258, 262, 269, 273, 277, 277, 315, 318, 325, 326, 333, 344, 348, 352, 361, 364, 433, 435, 444, 445, 450, 452, 458, 463, 465, 472, 531, 535, 538, 541, 560, 561, 685, 690, 697, 703, 882, 882, 896, 904, 908, 913, 955, 956, 962, 962, 972, 974, 1033, 1035, 1040, 1042, 1057, 1061]}, "(0, ζ, 0)": {"ζ = 0": [0, 0, 0, 65, 69, 94, 95, 97, 98, 105, 105, 106, 106, 108, 108, 110, 114, 134, 134, 142, 143, 143, 147, 155, 155, 166, 167, 171, 172, 176, 183, 186, 190, 196, 196, 205, 269, 273, 283, 284, 284, 286, 312, 313, 320, 321, 332, 332, 336, 337, 348, 351, 425, 428, 429, 457, 458, 459, 463, 465, 475, 476, 520, 537, 544, 545, 558, 558, 684, 687, 692, 713, 882, 882, 901, 904, 904, 926, 951, 952, 954, 961, 961, 1000, 1024, 1032, 1032, 1032, 1033, 1119], "ζ = 1/2*": [51, 60, 71, 72, 76, 77, 84, 85, 90, 92, 94, 96, 105, 108, 110, 116, 123, 128, 134, 135, 142, 147, 148, 154, 155, 165, 165, 166, 167, 177, 183, 186, 187, 192, 195, 198, 263, 265, 269, 272, 274, 277, 311, 321, 327, 330, 335, 337, 350, 353, 358, 359, 434, 436, 444, 448, 449, 450, 460, 461, 469, 469, 523, 538, 541, 542, 560, 562, 685, 690, 698, 705, 882, 882, 900, 900, 906, 916, 956, 959, 960, 962, 971, 984, 1026, 1034, 1035, 1042, 1046, 1074], "ζ = 1": [60, 60, 64, 66, 69, 81, 83, 84, 89, 92, 96, 96, 101, 106, 113, 118, 129, 130, 131, 132, 138, 146, 148, 155, 159, 159, 164, 166, 174, 175, 183, 184, 187, 190, 193, 210, 258, 262, 269, 273, 277, 277, 315, 318, 325, 326, 333, 344, 348, 352, 361, 364, 433, 435, 444, 445, 450, 452, 458, 463, 465, 472, 531, 535, 538, 541, 560, 561, 685, 690, 697, 703, 882, 882, 896, 904, 908, 913, 955, 956, 962, 962, 972, 974, 1033, 1035, 1040, 1042, 1057, 1061]}, "(0, 0, ζ)": {"ζ = 0": [0, 0, 0, 65, 69, 94, 95, 97, 98, 105, 105, 106, 106, 108, 108, 110, 111, 134, 134, 139, 143, 143, 143, 147, 155, 158, 166, 167, 172, 174, 176, 183, 186, 190, 205, 257, 269, 273, 282, 283, 284, 284, 312, 313, 320, 321, 329, 332, 336, 337, 348, 351, 425, 427, 428, 429, 458, 459, 461, 465, 475, 476, 537, 537, 544, 545, 558, 558, 684, 687, 687, 692, 882, 882, 901, 904, 904, 908, 951, 952, 954, 954, 961, 961, 1032, 1032, 1032, 1032, 1118, 1119], "ζ = 1/4*": [25, 25, 45, 60, 63, 94, 94, 97, 97, 105, 105, 106, 106, 108, 109, 110, 111, 129, 134, 134, 139, 142, 143, 143, 153, 157, 164, 165, 172, 176, 178, 183, 185, 198, 217, 252, 262, 274, 280, 284, 284, 287, 312, 313, 317, 322, 327, 336, 338, 338, 347, 349, 426, 427, 428, 429, 455, 459, 459, 466, 473, 481, 537, 537, 544, 545, 558, 558, 683, 686, 689, 692, 882, 882, 900, 903, 906, 908, 951, 952, 954, 954, 961, 961, 1032, 1032, 1032, 1033, 1118, 1118], "ζ = 1/2": [45, 45, 48, 48, 88, 88, 93, 93, 96, 96, 106, 106, 106, 106, 109, 109, 110, 110, 134, 134, 140, 140, 144, 144, 154, 154, 166, 166, 171, 171, 182, 182, 195, 195, 238, 238, 264, 264, 284, 284, 286, 286, 313, 313, 318, 318, 334, 334, 341, 341, 346, 346, 426, 426, 428, 428, 457, 457, 459, 459, 480, 480, 537, 537, 545, 545, 558, 558, 684, 684, 692, 692, 882, 882, 901, 901, 908, 908, 951, 951, 954, 954, 961, 961, 1031, 1031, 1032, 1032, 1118, 1118]}}, "density_of_states": {"bin_width_cm-1": 100, "percent_of_modes": [13, 25, 8, 11, 11, 7, 4, 1, 3, 10, 6, 0]}, "mean_frequency_cm-1": 418, "mean_frequency_by_element_cm-1": {"Ba": 104, "Si": 584, "O": 467}, "debye_temperature_of_the_mean_frequency_K": 802, "widest_gap_cm-1": 168, "branch_groups": [{"branches": 42, "range_cm-1": [0, 287], "kinetic_energy_percent": {"O": 47, "Ba": 43, "Si": 11}}, {"branches": 10, "range_cm-1": [308, 364], "kinetic_energy_percent": {"O": 90}}, {"branches": 10, "range_cm-1": [425, 481], "kinetic_energy_percent": {"O": 69, "Si": 31}}, {"branches": 4, "range_cm-1": [520, 545], "kinetic_energy_percent": {"O": 80, "Si": 19}}, {"branches": 2, "range_cm-1": [558, 562], "kinetic_energy_percent": {"O": 65, "Si": 34}}, {"branches": 4, "range_cm-1": [683, 713], "kinetic_energy_percent": {"Si": 62, "O": 38}}, {"branches": 2, "range_cm-1": [881, 882], "kinetic_energy_percent": {"O": 83, "Si": 17}}, {"branches": 4, "range_cm-1": [896, 926], "kinetic_energy_percent": {"O": 72, "Si": 28}}, {"branches": 6, "range_cm-1": [951, 1000], "kinetic_energy_percent": {"O": 79, "Si": 21}}, {"branches": 6, "range_cm-1": [1024, 1119], "kinetic_energy_percent": {"O": 52, "Si": 48}}], "zero_point_energy_meV_per_atom": 77.7, "vibrational_free_energy_meV_per_atom": {"50 K": 77, "100 K": 75, "200 K": 65, "298 K": 47, "600 K": -42, "1000 K": -212}, "vibrational_entropy_J_per_K_mol_atoms": {"50 K": 1.9, "100 K": 6.3, "200 K": 14.3, "298 K": 20.7, "600 K": 34.8, "1000 K": 46.6}, "isochoric_heat_capacity_J_per_K_mol_atoms": {"50 K": 4.0, "100 K": 8.8, "200 K": 14.4, "298 K": 17.7, "600 K": 22.2, "1000 K": 23.8}, "isochoric_specific_heat_at_298_K_J_per_g_K": 0.414, "mean_on_site_force_constant_N_per_m": {"Ba": 105, "Si": 738, "O": 292}, "rms_displacement_along_one_axis_at_298_K_Å": {"Ba": 0.088, "Si": 0.078, "O": 0.1}, "rms_displacement_along_one_axis_at_0_K_Å": {"Ba": 0.037, "Si": 0.043, "O": 0.06}, "rms_displacement_by_axis_at_298_K_Å": {"Ba": {"a": 0.089, "b": 0.089, "c": 0.086}, "Si": {"a": 0.08, "b": 0.08, "c": 0.075}, "O": {"a": 0.101, "b": 0.102, "c": 0.097}}}, "measured": ["Measured on BaSiO3 (P212121): heat capacity 90 J/(mol K) (298 K).", "Measured on BaSiO3 (P212121): heat capacity 18 J/(K·mol of atoms) (298 K, National Bureau of Standards tables value).", "Measured on BaSiO3 (P212121): heat capacity 89.75 J/(mol K) (296.17 K).", "Measured on BaSiO3 (P212121): standard entropy 26.2 cal/(mol K), or 21.9 J/(K·mol of atoms) (298 K).", "Measured on BaSiO3 (P212121): standard entropy 26.2 cal/(mol K) (298 K).", "Measured on BaSiO3 (P212121): standard entropy 109.6 J/(mol K) (298 K)."], "ground_state": {"method": "r²SCAN", "program": "dft", "energy_above_hull_meV_per_atom": 0, "magnetic_order": "none"}, "notes_on_the_results": {"notes": ["The optical frequencies at Γ are without the shift of the longitudinal modes, which takes none above the highest.", "The zone's boundary is listed only where a wave doubles the cell. The softest mode there has 76% of its kinetic energy on Ba and 16% on O. Ba moves furthest."]}, "run_times": {"this_property": ["r²SCAN single point (30 atoms, 24 k-points): 58 s on 4 vCPUs (Intel Xeon).", "r²SCAN single point, 215 runs: from 7 s (30 atoms, 24 k-points) to 36 s (60 atoms, 12 k-points) on 16 vCPUs, summing to 69 min.", "r²SCAN DFPT permittivity and Born charges with their ground state (30 atoms, 18 k-points, further k-points of its own for the field's response): 27 s on 16 vCPUs (AMD EPYC).", "phonopy, phonon spectrum and thermal properties from given force constants (30 atoms): 9 s on 4 vCPUs (AMD EPYC).", "phonopy, phonon density of states from given force constants (30 atoms): 4 s on 4 vCPUs (AMD EPYC).", "phonopy, phonon dispersion from given force constants (30 atoms): 2 s on 4 vCPUs (AMD EPYC).", "Together these used 19 vCPU-hours."]}}